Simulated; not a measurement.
{"formula": "Bi3In5S12", "space_group": "C2/m", "property": "point defect", "of": {"defect": "interstitial S"}, "method": {"name": "r²SCAN supercell at one k-point, searched from several starting structures in PBEsol, corrected for its size, and set against HSE06's band edges", "program": "VASP 6.6.1, with our DFT code for the band edges and the permittivity, and pydefect 0.10.1 for the correction"}, "notes": ["Charges from +6 to −2 were calculated, in a supercell of 120 atoms whose images lie 11.7 Å apart. There, at one mean-value k-point, away from Γ, VASP relaxed 33 defect structures with PBEsol, and then, with r²SCAN, the best at each charge that the defect held. A relaxation stops, often at its first step in the second functional, once it is predicted to gain under 4 meV more in the first or 8 meV in the second, and that gain is counted. One that runs out of steps may have up to 50 meV left. The size correction (after Kumagai and Oba) uses a static permittivity of 28 to 63 by axis.", "The remaining notes are on the crystal's structure and ground state.", "With spin–orbit coupling a gap in r²SCAN is usually too narrow, so it needn't be nearer the real one than the gap without."], "caution": "Some of these results are doubtful; see the notes after them.", "structure": {"cell": {"a": 33.42, "b": 3.893, "c": 14.465, "beta": 90.37}, "sites": [["Bi", "4i", 0.1344, 0, 0.4855], ["Bi", "4i", 0.3228, 0, 0.7698], ["Bi", "4i", 0.447, 0, 0.2903], ["In", "2a", 0, 0, 0], ["In", "2c", 0, 0, 0.5], ["In", "4i", 0.0699, 0, 0.22], ["In", "4i", 0.2179, 0, 0.9161], ["In", "4i", 0.3264, 0, 0.2799], ["In", "4i", 0.4022, 0, 0.0058], ["S", "4i", 0.0057, 0, 0.3186], ["S", "4i", 0.0621, 0, 0.9013], ["S", "4i", 0.1144, 0, 0.6816], ["S", "4i", 0.1251, 0, 0.1028], ["S", "4i", 0.1931, 0, 0.3483], ["S", "4i", 0.2217, 0, 0.7372], ["S", "4i", 0.2277, 0, 0.0902], ["S", "4i", 0.3185, 0, 0.459], ["S", "4i", 0.3376, 0, 0.1016], ["S", "4i", 0.397, 0, 0.6897], ["S", "4i", 0.4473, 0, 0.473], ["S", "4i", 0.4661, 0, 0.8947]], "relaxed_in": "r²SCAN", "starting_structure": "a calculated one from the Materials Project"}, "values": {"host_band_gap_eV": 2.09, "stable_charges": [5, 4, 2, 0, -2], "further_charges_may_be_stable": true, "transition_levels": [{"charges": "+5/+4", "above_valence_band_eV": 0.55, "below_conduction_band_eV": 1.54}, {"charges": "+4/+2", "above_valence_band_eV": 0.67, "below_conduction_band_eV": 1.43}, {"charges": "+2/0", "above_valence_band_eV": 1.31, "below_conduction_band_eV": 0.78}, {"charges": "0/-2", "above_valence_band_eV": 2.07, "below_conduction_band_eV": 0.03}], "formation_energy_with_fermi_level_at_valence_band_top_eV": {"+5": -3.28, "+4": -2.73, "+3": -2.02, "+2": -1.4, "+1": 0.28, "0": 1.22, "-2": 5.36}, "formation_energy_with_fermi_level_in_mid_gap_eV": 0.69, "growth_for_these_energies": {"favours_the_defect": "most", "chemical_potentials_from_elements_at_0_K_eV": {"S": 0.0}, "in_equilibrium_with": ["the phases into which the crystal would decompose, in its place", "elemental S"]}, "opposite_growth": {"chemical_potentials_from_elements_at_0_K_eV": {"S": -0.73}, "in_equilibrium_with": ["the phases into which the crystal would decompose, in its place", "elemental Bi", "solid In₂S₃ from the Materials Project", "solid BiInS₃ (structure by analogy)"], "adds_to_formation_energy_eV": 0.73}, "unpaired_electrons": {"+5": 1, "+4": 0, "+2": 0, "0": 0, "-2": 0}, "capture_of_a_carrier": {"charge_before": 1, "captures": "electron", "zero_phonon_line_eV": 1.16, "relaxation_energy_eV": 0.25, "mean_phonon_energy_meV": 23, "huang_rhys_factor": 10.8, "classical_barrier_to_nonradiative_capture_eV": 0.81, "emission_peak_if_radiative_eV": 0.9, "emission_width_at_300_K_eV": 0.28}}, "ground_state": {"method": "r²SCAN", "program": "our DFT code", "energy_above_hull_meV_per_atom": 10, "magnetic_order": "none"}, "notes_on_the_results": {"notes": ["Aligned by the mean electrostatic potential, HSE06's valence-band top lies 0.33 eV below r²SCAN's, and its conduction-band bottom 0.12 eV above r²SCAN's, whose gap is 1.65 eV with the supercell's settings. These values leave out spin–orbit coupling, which narrows the ground state's gap by 0.12 eV. Unless it is said below, a deep level stays put while those edges move, so its depth changes by that edge's shift.", "The level (+4/+2) takes more than one electron at once, but there the charge +3 lies 0.05 eV higher, so near that a negative U isn't shown. The level (+2/0) takes more than one electron at once (negative U), and there the charge +1 lies 0.37 eV higher. The level (0/−2) is where those two charges cross, but the charge −1 may be stable between them, since its hole might trap itself in so polar a crystal, and no distortion that would trap it was calculated. The charge of 0 may not be stable at all, since the state at a charge of −1 may lie lower. It isn't clear whether one of its orbitals shifts with a band edge from r²SCAN to HSE06, which leaves its level (+6/+5) unsettled.", "At a charge of −2, it has 2 In at 2.43 to 2.61 Å and 1 Bi at 2.61 Å, and one S atom has moved 1.3 Å away from it. At a charge of 0, it has 1 S at 1.93 Å. At a charge of +2, it has 2 S at 2.03 to 2.10 Å. At a charge of +4, it has 2 S at 2.03 to 2.09 Å, and one S atom has moved 1.5 Å off its site. At a charge of +5, with one unpaired electron and 68% of the atoms' spin on four S, it has 2 S at 1.98 to 2.15 Å, and one S atom has moved 1.9 Å off its site.", "These energies put the crystal 10 meV per atom above its competing phases of other formulas, which is within the functional's error, so it is taken as level with them, which narrows the chemical potentials' range or fixes them.", "At a charge of +1 the defect can capture an electron from the conduction-band bottom, which frees 1.16 eV. The atoms then move, by 2.9 amu^½ Å in mass-weighted distance, and give 0.25 eV to phonons, so the emission peaks at 0.90 eV. Of that relaxation, 0.11 eV is the correction for the cell's size, mostly for the ions' polarisation beyond it. The motion and its forces are only those within the cell. By the forces that set off that motion, the phonons' mean energy is 23 meV, and so the Huang–Rhys factor is 11. That makes the band 0.18 eV wide at half its height in the cold, and 0.28 eV at 300 K. The two states' parabolas cross 0.81 eV up, which is the classical barrier to capture without light. Any error in HSE06's gap passes into these energies. This capture is at the level (+1/0), 0.94 eV above the valence-band top and 1.16 eV below the conduction-band bottom. That isn't among the levels above, since the state at a charge of +1 misses being stable by 0.37 eV where it comes nearest. In that state, with one unpaired electron and 60% of the atoms' spin on one S, it has 1 S at 1.95 Å. Stiff modes rule the phonons' mean energy, so the Huang–Rhys factor is a lower bound. In our tests in GaN, this method's emission peaks were 0.15 to 0.9 eV too low.", "At a charge of +6 the correction for the cell's size is 1.1 eV. It takes the charge as a point, and hasn't been tested here at so high a charge, so what rests on that state is less sure than usual.", "These further numbers aren't settled. With a calculated band mass of 1.2 free-electron masses, a hydrogen-like model would bind the hole at a charge of −1 by roughly 0.038 eV.", "The energy at a charge of +6 turns on whether one of its orbitals shifts with a band edge from r²SCAN to HSE06, so neither that nor its levels are settled. Whether a charge more positive than +5 is stable isn't known, since that turns on an energy that this method can't give.", "These numbers aren't settled, and are only for information. With the Fermi level at the valence-band top, the formation energy came out at −3.39 eV at a charge of +6. Counted from the valence-band top, the runs put the level (+6/+5) at 0.10 eV.", "With the Fermi level less than 0.70 eV above the valence-band top its energy is below zero, so it would form until it had pushed the Fermi level back.", "The level (0/−2) lies inside r²SCAN's own conduction band, and would leave the gap if it moved with that edge to HSE06's. The level (0/−2) lies so near the conduction-band bottom that the charge −2 may not be stable. Each charge's spin was chosen at a k-point that splits degenerate levels, and in PBEsol unless another came close there, so a higher one may be the true one. Only its likeliest places were calculated, so a lower one may have been missed. Only the nearest neighbours are listed, so longer bonds may be left out.", "The remaining notes are on the crystal's structure and ground state.", "The crystal's relaxation began in space group P1 with 40 atoms in the primitive cell, and ended within 0.03 Å of the higher symmetry of space group C2/m.", "The ground state's band edges weren't searched for again with spin–orbit coupling, so its gap with that may be too wide.", "Spin–orbit coupling narrows the gap in r²SCAN little, if at all. In our tests on such compounds of Pb, Bi or Po, that gap was typically 20 to 30% narrower than HSE06's, which may itself be too wide."], "on_the_method": {"known_error": "This sort of defect wasn't checked systematically, but donors' levels deeper than 0.1 eV were 0.4 eV from measured ones on average, and anion vacancies' 0.6 eV; formation energies were 0.5 eV off for Schottky and Frenkel pairs, nearly all in halides, and a like calculation of neutral oxygen vacancies was 0.8 eV off."}}, "run_times": {"this_property": ["Our DFT code, r²SCAN single point, 2 runs (40 atoms): 12 s (10 k-points) and 76 s (48 k-points) on 16 vCPUs (Intel Xeon).", "Our DFT code, HSE06 single point with band energies (40 atoms, 6 k-points, bands at 4 k-points): 5.5 min on 32 vCPUs (Intel Xeon).", "Our DFT code, r²SCAN single point with band energies (40 atoms, 20 k-points, bands at 4 k-points): 17 s on 16 vCPUs (AMD EPYC).", "Our DFT code, r²SCAN DFPT Γ-point phonons, permittivity and Born charges with their ground state (40 atoms, 20 k-points, further k-points of its own for the field's response): 21 min on 16 vCPUs (Intel Xeon).", "Our DFT code, r²SCAN DFPT Γ-point phonons with their ground state (40 atoms, 64 k-points): 74 min on 16 vCPUs (Intel Xeon).", "pydefect, finite-size charge corrections, 39 runs: 2 to 4 s each on 4 vCPUs (AMD EPYC), summing to 2.0 min.", "Its runs, timed or not, include those on the perfect crystal, and any on an element, but not those behind its hull of competing phases."]}}